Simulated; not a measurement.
{"formula": "Cs3LiTi7O16", "space_group": "P1", "property": "point defect", "of": {"defect": "interstitial H"}, "method": {"name": "r²SCAN supercell at one k-point, searched from several starting structures in PBEsol, corrected for its size, and set against HSE06's band edges", "program": "VASP 6.6.1, with our DFT code for the band edges and the permittivity, and pydefect 0.10.1 for the correction"}, "notes": ["Charges from +1 to −1 were calculated, in a supercell of 81 atoms whose images lie 10.3 Å apart. There, at one mean-value k-point, away from Γ, VASP relaxed eleven defect structures with PBEsol, and then, with r²SCAN, the best at each charge that the defect held. A relaxation stops, often at its first step in the second functional, once it is predicted to gain under 4 meV more in the first or 8 meV in the second, and that gain is counted. One that runs out of steps may have up to 50 meV left. The size correction (after Kumagai and Oba) uses a static permittivity of 9 to 55 by axis.", "The remaining notes are on the crystal's structure and ground state.", "In a wide-gap oxide of Ti, V, Nb, Ta, Mo or W, the gap in r²SCAN is typically 0 to 15% below the measured edge of absorption, by our tests."], "caution": "Some of these results are doubtful; see the notes after them.", "structure": {"cell": {"a": 7.06, "b": 7.089, "c": 8.819, "alpha": 103.73, "beta": 89.93, "gamma": 114.7}, "sites": [["Cs", "1a", 0, 0, 0], ["Cs", "1a", 0.311, 0.6888, 1.0077], ["Cs", "1a", 0.6946, 0.318, 1.0157], ["Li", "1a", 0.0445, 0.6405, 0.3747], ["Ti", "1a", -0.0431, 0.3567, 0.6179], ["Ti", "1a", 0.2035, 0.0981, 0.6194], ["Ti", "1a", 0.285, 0.3971, 0.3735], ["Ti", "1a", 0.449, 0.8498, 0.6183], ["Ti", "1a", 0.5464, 0.145, 0.3906], ["Ti", "1a", 0.7107, 0.6037, 0.6191], ["Ti", "1a", 0.803, 0.8811, 0.3741], ["O", "1a", 0.0545, 0.1639, 0.4429], ["O", "1a", 0.1521, 0.4391, 0.2325], ["O", "1a", 0.0967, 0.272, 0.752], ["O", "1a", 0.2063, 0.5736, 0.5653], ["O", "1a", 0.3134, 0.9241, 0.4522], ["O", "1a", 0.3347, 1.0096, 0.7559], ["O", "1a", 0.3989, 0.2137, 0.2563], ["O", "1a", 0.4502, 0.3349, 0.5756], ["O", "1a", 0.5532, 0.6628, 0.4389], ["O", "1a", 0.6023, 0.7772, 0.7509], ["O", "1a", 0.6567, 0.9834, 0.2566], ["O", "1a", 0.6967, 0.0887, 0.5751], ["O", "1a", 0.7976, 0.4111, 0.4523], ["O", "1a", 0.8911, 0.7357, 0.233], ["O", "1a", 0.8667, 0.5418, 0.7556], ["O", "1a", 0.9388, 0.8413, 0.565]], "relaxed_in": "r²SCAN", "starting_structure": "a guess, made by putting other elements into another crystal's structure, and relaxing or resizing it with learned potentials"}, "values": {"host_band_gap_eV": 4.56, "stable_charges": [1, 0, -1], "transition_levels": [{"charges": "+1/0", "above_valence_band_eV": 3.75, "below_conduction_band_eV": 0.81, "kind": "electron localised at the defect"}, {"charges": "0/-1", "above_valence_band_eV": null, "below_conduction_band_eV": null}], "formation_energy_with_fermi_level_at_valence_band_top_eV": {"+1": -2.46, "0": 1.28, "-1": 5.42}, "formation_energy_with_fermi_level_in_mid_gap_eV": -0.19, "growth_for_these_energies": {"favours_the_defect": "most", "chemical_potentials_from_elements_at_0_K_eV": {"H": -0.71}, "in_equilibrium_with": ["H₂ gas at 1000 K and 1 bar"]}, "unpaired_electrons": {"+1": 0, "0": 1, "-1": 0}, "capture_of_a_carrier": {"charge_before": 0, "captures": "hole", "zero_phonon_line_eV": 3.75, "relaxation_energy_eV": 0.89, "mean_phonon_energy_meV": 85, "huang_rhys_factor": 10.5, "classical_barrier_to_nonradiative_capture_eV": 2.31, "emission_peak_if_radiative_eV": 2.86, "emission_width_at_300_K_eV": 0.67}}, "ground_state": {"method": "r²SCAN", "program": "our DFT code", "energy_above_hull_meV_per_atom": 0, "magnetic_order": "none"}, "notes_on_the_results": {"notes": ["Aligned by the mean electrostatic potential, HSE06's valence-band top lies 0.68 eV below r²SCAN's, and its conduction-band bottom 0.56 eV above r²SCAN's, whose gap is 3.32 eV with the supercell's settings. Unless it is said below, a deep level stays put while those edges move, so its depth changes by that edge's shift.", "At the level (+1/0) the electron is localised on a single Ti (one with 6 O neighbours). Its energy is taken from the orbital that it fills, in the distorted cell with that orbital empty, since r²SCAN would spread it out, and moves with the conduction-band bottom from r²SCAN to HSE06. The level (0/−1) isn't settled, since if the localised electron comes out too deep, it comes out too near the conduction band. The crossing (+1/−1) doesn't depend on that, and lies 3.94 eV above the valence-band top.", "At a charge of +1, it has 1 O at 0.99 Å. At a charge of −1, it has 1 Ti at 1.73 Å. At a charge of 0 the defect has the localised electron. 84% of its orbital is on one Ti. The Ti's 6 bonds to O, of 1.84 to 2.09 Å, lengthen by between 0.02 and 0.12 Å.", "At a charge of 0 the defect can capture a hole from the valence-band top, which frees 3.75 eV. The atoms then move, by 1.5 amu^½ Å in mass-weighted distance, and give 0.89 eV to phonons, so the emission peaks at 2.86 eV. Of that relaxation, 0.35 eV is the correction for the cell's size, mostly for the ions' polarisation beyond it. The motion and its forces are only those within the cell. By the forces that set off that motion, the phonons' mean energy is 85 meV, and so the Huang–Rhys factor is 10. That makes the band 0.64 eV wide at half its height in the cold, and 0.67 eV at 300 K. The two states' parabolas cross 2.3 eV up, which is the classical barrier to capture without light. Any error in HSE06's gap passes into these energies. Stiff modes rule the phonons' mean energy, so the Huang–Rhys factor is a lower bound. The hole is taken from its band's edge, though by this method it first traps itself in this crystal, by 0.66 eV, which would lower the zero-phonon line by as much. In our tests in GaN, this method's emission peaks were 0.15 to 0.9 eV too low.", "By this method an electron also traps itself in the perfect crystal, by 0.56 eV, so no more than the rest of its depth binds it to the defect.", "These numbers aren't settled, and are only for information. Counted from the valence-band top, the runs put the level (0/−1) at 4.14 eV.", "H₂ is taken as no richer than at 1000 K and 1 bar, and all else is at 0 K. Steam and hydrogen's other gaseous compounds are counted only as solids at 0 K, so in a crystal that hydrogen reduces easily the true formation energy is higher. With the Fermi level less than 2.46 eV above the valence-band top its energy is below zero, so it would form until it had pushed the Fermi level back.", "The charge 0 is stable by only 0.19 eV, which is within this method's error, so it may not be stable at all. Only its likeliest places were calculated, so a lower one may have been missed. Only the nearest neighbours are listed, so longer bonds may be left out. In such a compound of Ti, HSE06's gap may be too wide as well as too narrow, and the levels' depths err with it. The edges' error also passes into the formation energies of charged states, and of those with a shallow or localised carrier.", "The remaining notes are on the crystal's structure and ground state.", "The crystal's relaxation moved far from the starting structure."], "on_the_method": {"known_error": "This sort of defect wasn't checked systematically, but donors' levels deeper than 0.1 eV were 0.4 eV from measured ones on average, and anion vacancies' 0.6 eV; formation energies were 0.5 eV off for Schottky and Frenkel pairs, nearly all in halides, and a like calculation of neutral oxygen vacancies was 0.8 eV off."}}, "run_times": {"this_property": ["Our DFT code, r²SCAN single point (27 atoms, 24 k-points): 28 s on 4 vCPUs (Intel Xeon).", "Our DFT code, HSE06 single point with band energies (27 atoms, 18 k-points, bands at 4 k-points): 3.1 min on 16 vCPUs (Intel Xeon).", "Our DFT code, r²SCAN single point with band energies (27 atoms, 48 k-points, bands at 4 k-points): 10 s on 16 vCPUs (AMD EPYC).", "Our DFT code, r²SCAN DFPT Γ-point phonons, permittivity and Born charges with their ground state (27 atoms, 24 k-points, further k-points of its own for the field's response): 76 s on 16 vCPUs (AMD EPYC).", "pydefect, finite-size charge corrections, 17 runs: 3 to 5 s each on 4 vCPUs (AMD EPYC), summing to 62 s.", "Its runs, timed or not, include those on the perfect crystal, and any on an element, but not those behind its hull of competing phases."]}}